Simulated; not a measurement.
{"formula": "CdS", "space_group": "F-43m", "property": "point defect", "of": {"defect": "interstitial Fe"}, "method": {"name": "r²SCAN supercell at one k-point, searched from several starting structures in PBEsol, corrected for its size, and set against HSE06's band edges, with the energies of the states that are stable or nearly so from a larger supercell of 128 atoms", "program": "VASP 6.6.1, with our DFT code for the band edges and the permittivity, and pydefect 0.10.1 for the correction", "known_error": "Twenty-nine levels of Ti to Cu, nearly all in tetrahedral semiconductors, were 0.2 eV from measured ones on average, but both in gaps of over 3.5 eV were 0.8 too high; formation energies were 0.5 eV off for Schottky and Frenkel pairs, nearly all in halides, and a like calculation of neutral oxygen vacancies was 0.8 eV off; those tests had no larger supercell."}, "notes": ["Where Fe has a partly filled d or f shell, its levels are less sure, since r²SCAN misplaces such a shell.", "The remaining notes are on the crystal's structure and ground state.", "The gap in r²SCAN is typically 20 to 30% too narrow, by our tests."], "caution": "Some of these results are doubtful; see the notes after them.", "structure": {"cell": {"a": 5.878}, "sites": [["Cd", "4a", 0, 0, 0], ["S", "4c", 0.25, 0.25, 0.25]], "relaxed_in": "r²SCAN", "starting_structure": "a measured one from the Crystallography Open Database"}, "values": {"host_band_gap_eV": 2.11, "stable_charges": [3, 2, 1, 0], "further_charges_may_be_stable": true, "transition_levels": [{"charges": "+3/+2", "above_valence_band_eV": 0.35, "below_conduction_band_eV": 1.76}, {"charges": "+2/+1", "above_valence_band_eV": 1.49, "below_conduction_band_eV": 0.62}, {"charges": "+1/0", "above_valence_band_eV": null, "below_conduction_band_eV": null}], "formation_energy_with_fermi_level_at_valence_band_top_eV": {"+3": -1.48, "+2": -1.13, "+1": 0.36, "0": null}, "formation_energy_with_fermi_level_in_mid_gap_eV": 0.98, "growth_for_these_energies": {"favours_the_defect": "most", "chemical_potentials_from_elements_at_0_K_eV": {"Fe": 0.0}, "in_equilibrium_with": ["elemental Fe"]}, "unpaired_electrons": {"+3": 5, "+2": 4, "+1": 3}, "capture_of_a_carrier": {"charge_before": 1, "captures": "hole", "zero_phonon_line_eV": 1.49, "relaxation_energy_eV": 0.87, "mean_phonon_energy_meV": 19, "huang_rhys_factor": 45.5, "classical_barrier_to_nonradiative_capture_eV": 0.11, "emission_peak_if_radiative_eV": 0.61, "emission_width_at_300_K_eV": 0.51}}, "ground_state": {"method": "r²SCAN", "program": "our DFT code", "energy_above_hull_meV_per_atom": 0, "magnetic_order": "none"}, "notes_on_the_results": {"notes": ["Charges from +4 to 0 were calculated, in a supercell of 54 atoms whose images lie 12.5 Å apart. There, at one mean-value k-point, away from Γ, VASP relaxed 33 defect structures with PBEsol, and then, with r²SCAN, the best at each charge that the defect held. A relaxation stops, often at its first step in the second functional, once it is predicted to gain under 4 meV more in the first or 8 meV in the second, and that gain is counted. One that runs out of steps may have up to 50 meV left. The size correction (after Kumagai and Oba) uses a static permittivity of 9.1.", "Aligned by the mean electrostatic potential, HSE06's valence-band top lies 0.38 eV below r²SCAN's, and its conduction-band bottom 0.20 eV above r²SCAN's, whose gap is 1.53 eV with the supercell's settings. Unless it is said below, a deep level stays put while those edges move, so its depth changes by that edge's shift.", "With r²SCAN, VASP also relaxed the states that are stable or nearly so in a larger supercell, of 128 atoms whose images lie 16.6 Å apart, and corrected them likewise. That changed their energies by −0.14 eV at +3, −0.06 eV at +2 and −0.06 eV at +1. The results include those changes, while the structures, the relaxation that follows a capture and any other state's energy are the first cell's. Counting from the valence-band top, the first cell alone gave (+3/+2) at 0.28 eV; (+2/+1) at 1.48 eV; (+1/0) not settled.", "The level (+1/0) isn't given: a further electron may well be held like the one before it, but this method can't show how deeply. It isn't known whether the defect can turn negative.", "At a charge of +2, with four unpaired electrons and 92% of the atoms' spin on one Fe, it has 4 S at 2.41 Å. At a charge of +1, with three unpaired electrons and 96% of the atoms' spin on one Fe, it has 3 S at 2.21 to 2.53 Å and 1 Cd at 2.62 Å. At a charge of +3, with five unpaired electrons and 83% of the atoms' spin on one Fe, it has 4 S at 2.32 Å.", "At a charge of +1 the defect can capture a hole from the valence-band top, which frees 1.49 eV. The atoms then move, by 6.8 amu^½ Å in mass-weighted distance, and give 0.87 eV to phonons, so the emission peaks at 0.61 eV. Of that relaxation, 0.22 eV is the correction for the cell's size, mostly for the ions' polarisation beyond it. The motion and its forces are only those within the cell. By the forces that set off that motion, the phonons' mean energy is 19 meV, and so the Huang–Rhys factor is 45. That makes the band 0.30 eV wide at half its height in the cold, and 0.51 eV at 300 K. The two states' parabolas cross 0.11 eV up, which is the classical barrier to capture without light. Any error in HSE06's gap passes into these energies. Stiff modes rule the phonons' mean energy, so the Huang–Rhys factor is a lower bound. This isn't the light of a transition within Fe's own d or f shells, which wasn't calculated. In our tests in GaN, this method's emission peaks were 0.15 to 0.9 eV too low.", "These further numbers aren't settled. By r²SCAN's own states, at +4, +3, +2, +1 and 0, (+1/0) lies 0.74 eV inside the conduction band. A carrier in a wide orbital is counted from its band edge there, and moves with it from r²SCAN to HSE06. The energy of so spread an electron depends on the cell. At its one k-point, the perfect crystal's lowest empty level lies 0.88 eV above the conduction-band bottom.", "These numbers aren't settled, and are only for information. With the Fermi level at the valence-band top, the formation energy came out at 2.44 eV or less at a charge of 0. A bound isn't a run's energy, but that of the next charge with a weakly bound carrier added.", "With the Fermi level less than 0.57 eV above the valence-band top its energy is below zero, so it would form until it had pushed the Fermi level back.", "The size correction reaches 1.8 eV in the first supercell, so the energy at a charge of +3 is less sure. The level (+3/+2) lies inside r²SCAN's own valence band, and would leave the gap if it moved with that edge to HSE06's. Only its likeliest places were calculated, so a lower one may have been missed. Only the nearest neighbours are listed, so longer bonds may be left out.", "Another form of this crystal is 3 meV per atom lower, so this one may be unstable to a distortion that this supercell can't hold.", "The functionals r²SCAN and HSE06 agree that this defect can turn positive (a donor level), but not on its charges: in r²SCAN it is stable at a charge of +3, +2, +1 and 0; in HSE06 at +2, +1 and 0. A level counts here however deep it is, and needn't dope the crystal. Further charges may be stable in each. The defect has no settled list of charges in DD-RSH-CAM. The one level that can be compared is (+2/+1): r²SCAN and HSE06 put it 71% and 84% of the way up their gaps, and differ by 13% of the gap. Levels that aren't settled in r²SCAN, HSE06 or DD-RSH-CAM are left out of this comparison, and the functionals may differ more on those. These results aren't independent: each hybrid starts from r²SCAN's structures and spins and tries no other charge, and r²SCAN takes HSE06's band edges.", "Across a series of dopants between the atoms in this crystal, r²SCAN, HSE06 and DD-RSH-CAM mostly agree on the trend of the levels that all three give as values. Among 5 dopants, 17 pairs of those levels have the same charges and lie at least 5% of the gap apart in some functional, and all three put 16 of these pairs in the same order. That leaves out any level that one of them doesn't settle, on which they may agree less."]}, "run_times": {"this_property": ["Our DFT code, r²SCAN single point (2 atoms, 6×6×6 k-mesh): 3 s on 4 vCPUs (AMD EPYC).", "Our DFT code, HSE06 single point (2 atoms, 6×6×6 k-mesh): 4 s on 16 vCPUs (AMD EPYC).", "Our DFT code, r²SCAN single point with band energies (2 atoms, 7×7×7 k-mesh, bands at 4 k-points): 4 s on 4 vCPUs (AMD EPYC).", "Our DFT code, r²SCAN DFPT Γ-point phonons, permittivity and Born charges with their ground state (2 atoms, 7×7×7 k-mesh, 9×9×9 k-mesh for the density and further k-points of its own for the field's response): 11 s on 4 vCPUs (AMD EPYC).", "pydefect, finite-size charge corrections, 37 runs: 1 to 4 s each on 4 vCPUs (AMD EPYC), summing to 92 s.", "Its runs, timed or not, include those on the perfect crystal, and any on an element, but not those behind its hull of competing phases."]}}